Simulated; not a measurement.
{"formula": "Sr9Cu2Zn4O14", "space_group": "C2/m", "property": "band gap under pressure", "method": {"name": "r²SCAN, from cells of slightly less and more volume with the shape and atoms relaxed, at 0 K", "program": "dft", "known_error": "In our tests of r²SCAN on nine mostly stiff crystals without moments, the gap's dE/d ln V was on average 1.0 eV from the measured one and its dE/dP 7 meV per GPa, though a soft crystal's error per GPa can be many times that."}, "notes": ["The remaining notes are on the crystal's structure and ground state.", "r²SCAN binds monovalent Cu in oxides too weakly against divalent Cu and the metal, by about 0.1 eV for each Cu atom in our test against measurement. So it makes Cu₂O unstable against CuO and Cu, though the real one is stable.", "r²SCAN puts Cu's and Ag's filled d levels too high, so such a compound's gap is typically 0.8 to 1.5 eV too narrow, and can close."], "structure": {"cell": {"a": 22.109, "b": 3.614, "c": 11.298, "beta": 98.62}, "sites": [["Sr", "2a", 0, 0, 0], ["Sr", "4i", 0.0096, 0, 0.3087], ["Sr", "4i", 0.1866, 0, 0.3977], ["Sr", "4i", 0.1862, 0, 0.7251], ["Sr", "4i", 0.1934, 0, 0.0703], ["Cu", "4i", 0.3933, 0, 0.1238], ["Zn", "4i", 0.3899, 0, 0.7972], ["Zn", "4i", 0.3975, 0, 0.4616], ["O", "4i", 0.0811, 0, 0.5906], ["O", "4i", 0.0936, 0, 0.1437], ["O", "4i", 0.2974, 0, 0.7689], ["O", "4i", 0.3033, 0, 0.4297], ["O", "4i", 0.3095, 0, 0.0986], ["O", "4i", 0.4114, 0, 0.6355], ["O", "4i", 0.4748, 0, 0.1497]], "relaxed_in": "r²SCAN", "starting_structure": "a measured one from the Crystallography Open Database"}, "values": {"gap_slope_with_pressure_meV_per_GPa": 41.7, "gap_slope_with_log_volume_eV": -3.85, "least_direct_gap_slope_with_log_volume_eV": -3.85, "hydrostatic_bulk_modulus_GPa": 92.4}, "ground_state": {"method": "r²SCAN", "program": "dft", "energy_above_hull_meV_per_atom": 2, "band_gap_eV": 2.34, "magnetic_order": "none"}, "notes_on_the_results": {"notes": ["With 2% less and more volume (steps of 0.02 in ln V), and the shape and atoms relaxed, the pressure changes by +1.93 and −1.77 GPa, which is a bulk modulus of 92.4 GPa. Each 1% of volume changes a by 0.27%, b by 0.30% and c by 0.43%, and the angles too.", "The r²SCAN gap changes by +76 meV when squeezed and by −78 meV when stretched, so dE/d ln V is −3.85 eV and dE/dP is 41.7 meV per GPa.", "The gap stays direct, so the least direct gap has nearly the same slope."]}, "run_times": {"this_property": ["r²SCAN relaxation in a fixed cell, 7 runs (29 atoms, 120 k-points): from 29 s (2 steps) to 48 s (4 steps) on 16 vCPUs (AMD EPYC), summing to 4.8 min.", "r²SCAN single point with band energies, 3 runs (29 atoms, 40 k-points, bands at 23 k-points): 13 to 15 s each on 16 vCPUs (AMD EPYC), summing to 42 s.", "Together these used 88 vCPU-minutes."]}}